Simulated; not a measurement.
{"formula": "Ti4PdZn5", "space_group": "P4/mmm", "property": "relaxed structure and formation energy", "method": {"name": "r²SCAN", "program": "dft", "known_error": "On alloys and other crystals with few anions or none in our tests, it missed measured formation enthalpies by 0.05 eV per atom and volumes by 1.5% on average. Its competing phases and elements may have used any of our builds. Put on one zero, their energies agreed within 0.13 meV per atom in nine of ten, but about one magnetic run in fifty ended in another state."}, "notes": ["DFT took every step of the relaxation. No distortion of lower symmetry was looked for, except any that an order of spins or orbitals brings, so the crystal may be unstable against one.", "The hull is built from a list of measured and predicted phases of these elements, in the same method. Most of those were relaxed by a learned potential and then loosely by DFT, which in a few left the potential's cell as it was.", "In our tests the cohesive energies of 22 transition metals missed by 0.4 eV per atom on average, and a compound carries its elements' errors in proportion.", "The states at the Fermi level are averaged over about 0.1 eV.", "A label such as Ti1 counts that element's sites, in the structure's order.", "The formation energy is relative to ω-Ti (lower in r²SCAN than its usual form), fcc Pd (ferromagnetic in r²SCAN, unlike the real metal; the moments lower that metal by about 10 meV per Pd atom) and hcp Zn.", "Our list of phases has no other structure of this formula, so none was compared.", "r²SCAN can give a metal moments that are too large, or that the real one lacks, and can choose the wrong order."], "caution": "Some of these results are doubtful; see the notes after them.", "structure": {"cell": {"a": 3.099, "c": 15.695}, "sites": [["Ti", "2g", 0, 0, 0.1961], ["Ti", "2g", 0, 0, 0.3998], ["Pd", "1a", 0, 0, 0], ["Zn", "1d", 0.5, 0.5, 0.5], ["Zn", "2h", 0.5, 0.5, 0.0906], ["Zn", "2h", 0.5, 0.5, 0.3]], "relaxed_in": "r²SCAN", "before_relaxation": {"source": "a calculated one from the Alexandria database", "space_group": "P4/mmm", "cell": {"a": 3.144, "c": 15.534}, "sites": [["Ti", "2g", 0, 0, 0.1963], ["Ti", "2g", 0, 0, 0.3991], ["Pd", "1a", 0, 0, 0], ["Zn", "1d", 0.5, 0.5, 0.5], ["Zn", "2h", 0.5, 0.5, 0.0924], ["Zn", "2h", 0.5, 0.5, 0.2986]]}}, "values": {"formation_energy_eV_per_atom": -0.286, "energy_above_hull_meV_per_atom": 63, "cohesive_energy_eV_per_atom": 3.31, "band_gap_eV": 0.0, "states_at_fermi_level_per_eV_per_atom": 0.39, "unenhanced_sommerfeld_coefficient_mJ_per_K2_per_mol_of_atoms": 0.93, "density_g_per_cm3": 6.88, "volume_Å3_per_atom": 15.07, "magnetic_order": "antiferromagnetic", "kind_of_order_is_decided_in_this_method": true, "net_moment_μB_per_formula_unit": 0.0, "dimensions_of_bonding": 3, "is_polar": false, "nearest_neighbours_Å": {"Pd–Zn": 2.61, "Ti–Zn": 2.69}, "neighbours": {"Ti1": "8 Zn (4 at 2.73 and 4 at 2.75 Å), 1 Pd at 3.08 Å and 5 Ti (4 at 3.10 and 1 at 3.20 Å)", "Ti2": "8 Zn (4 at 2.69 and 4 at 2.70 Å) and 6 Ti (4 at 3.10, 1 at 3.14 and 1 at 3.20 Å)", "Pd": "8 Zn at 2.61 Å and 2 Ti at 3.08 Å", "Zn1": "8 Ti at 2.70 Å and 6 Zn (4 at 3.10 and 2 at 3.14 Å)", "Zn2": "4 Pd at 2.61 Å, 4 Ti at 2.75 Å and 5 Zn (1 at 2.84 and 4 at 3.10 Å)", "Zn3": "8 Ti (4 at 2.69 and 4 at 2.73 Å) and 5 Zn (4 at 3.10 and 1 at 3.14 Å)"}, "shortest_distances_of_other_pairs_Å": {"Pd–Pd": 3.1}, "lowest_mixture_of_other_formulas": [{"formula": "TiZn", "space_group": "P4/mmm", "share_of_atoms": 0.4, "formation_energy_eV_per_atom": -0.263, "structure_is_by_analogy": true}, {"formula": "TiZn2", "space_group": "P6_3/mmc", "share_of_atoms": 0.3, "formation_energy_eV_per_atom": -0.29, "structure_is_from": "the Materials Project"}, {"formula": "TiPdZn", "space_group": "P6_3/mmc", "share_of_atoms": 0.3, "formation_energy_eV_per_atom": -0.524, "structure_is_by_analogy": true}], "energy_above_that_mixture_meV_per_atom": 63, "lower_form_from_a_second_start": {"space_group": "P4/mmm", "cell": {"a": 2.83, "c": 18.904}, "sites": [["Ti", "2g", 0, 0, 0.1943], ["Ti", "2g", 0, 0, 0.3979], ["Pd", "1a", 0, 0, 0], ["Zn", "1d", 0.5, 0.5, 0.5], ["Zn", "2h", 0.5, 0.5, 0.0904], ["Zn", "2h", 0.5, 0.5, 0.2958]]}}, "notes_on_the_results": {"notes": ["Started from a learned potential's guess instead, DFT relaxes the crystal into another form, with space group P4/mmm and 15.14 Å³ per atom, which is 19 meV per atom lower, and which the energy above the hull doesn't count. That form is antiferromagnetic, with moments of up to 0.80 μB within atomic spheres.", "Neighbours in that form: Ti1 has 8 Zn (4 at 2.77 and 4 at 2.80 Å) and 4 Ti at 2.83 Å [cuboctahedron]. Ti2 has 8 Zn at 2.78 Å and 4 Ti at 2.83 Å [cuboctahedron]. Pd has 8 Zn at 2.63 Å and 4 Pd at 2.83 Å [cuboctahedron]. Zn1 has 8 Ti at 2.78 Å and 4 Zn at 2.83 Å [cuboctahedron]. Zn2 has 4 Pd at 2.63 Å, 4 Ti at 2.80 Å and 4 Zn at 2.83 Å [cuboctahedron]. Zn3 has 8 Ti (4 at 2.77 and 4 at 2.78 Å) and 4 Zn at 2.83 Å [cuboctahedron]. The shortest Ti–Pd distance is 3.67 Å.", "The other values and the later notes are of the crystal, and not of that form."]}, "run_times": {"relaxation_and_ground_state": ["The learned potential PET-MAD, first guess at the structure, which DFT may not use (10 atoms): 11 s on 4 vCPUs (AMD EPYC).", "r²SCAN single point, 22 runs: from 8 s (10 atoms, 64 k-points, spin-polarised) to 1.7 min (20 atoms, 100 k-points, spin-polarised, light settings) on 4 vCPUs (AMD EPYC), summing to 12 min.", "r²SCAN single point, 22 runs (spin-polarised): from 11 s (20 atoms, 144 k-points, light settings) to 62 s (40 atoms, 144 k-points) on 16 vCPUs (AMD EPYC), summing to 8.2 min.", "r²SCAN relaxation, 7 runs (spin-polarised): from 16 s (10 atoms, 242 k-points, 5 steps) to 1.8 min (40 atoms, 66 k-points, 5 steps) on 16 vCPUs (AMD EPYC), summing to 4.5 min.", "r²SCAN relaxation (10 atoms, 98 k-points, spin-polarised, 4 steps): 20 s on 4 vCPUs (AMD EPYC).", "r²SCAN single point (20 atoms, 100 k-points, spin-polarised, light settings): 5.0 min on 4 vCPUs (AMD EPYC).", "r²SCAN single point, 8 runs (20 atoms, spin-polarised, light settings): from 36 s (128 k-points) to 2.0 min (121 k-points) on 16 vCPUs (AMD EPYC), summing to 8.7 min.", "r²SCAN single point with band energies (10 atoms, 576 k-points, bands at 162 k-points, spin-polarised): 41 s on 16 vCPUs (AMD EPYC).", "Together these used 7.0 vCPU-hours."]}}